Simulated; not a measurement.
{"formula": "AuSn4", "space_group": "Ccce", "property": "vacancy", "of": {"defect": "Sn vacancy", "charge": 0}, "method": {"name": "r²SCAN supercell, relaxed in a fixed cell", "program": "dft", "known_error": "In 25 pure metals the vacancy's energy was 0.3 eV from the measured one on average and up to 1.1 eV off; no alloy or metallic compound was checked, and of magnetic compounds only two oxides, whose O vacancies were 0.3 and 0.9 eV too high."}, "notes": ["It is in a supercell of 60 atoms that repeats every 11.9 Å.", "Its cell was run without spin, so no moment was looked for.", "The values leave out spin–orbit coupling.", "The remaining notes are on the crystal's structure and ground state.", "r²SCAN puts grey tin, the reference for Sn, about 0.1 eV per atom too far below white tin, the metal (against the real difference in Mehl et al., arXiv:2010.07168). So a metal's formation energy can be about 0.1 eV too high for each Sn atom, as our fit to measured intermetallics also finds, with a wide scatter. That changes its energy above the hull only where elemental Sn is a competing phase."], "caution": "Some of these results are doubtful; see the notes after them.", "values": {"formation_energy_with_its_atom_put_in_its_element_eV": 0.27, "the_same_with_no_atom_moved_eV": 0.63, "element_as": "grey Sn (space group Fd-3m)", "change_of_net_moment_muB": null}, "structure": {"origin_choice": 2, "cell": {"a": 6.577, "b": 11.853, "c": 6.538}, "sites": [["Au", "4a", 0, 0.25, 0.25], ["Sn", "16i", 0.1647, 0.1194, 0.5852]], "relaxed_in": "r²SCAN", "starting_structure": "a measured one from the Crystallography Open Database"}, "ground_state": {"method": "r²SCAN", "program": "dft", "energy_above_hull_meV_per_atom": 85, "magnetic_order": "none"}, "notes_on_the_results": {"notes": ["Relaxing moves the nearest atoms: 2 Au by 0.20 Å outwards on average; 6 Sn by 0.14 Å inwards on average.", "A learned potential (PET-OMat) gave DFT its first guess, and found no other low minimum by pushing the atoms around this vacancy.", "The crystal lies above a mixture that has elemental Sn, so Sn's chemical potential in it may be above the element's, which would raise the energy by as much.", "The remaining notes are on the crystal's structure and ground state.", "The crystal's relaxation began in space group Aea2 with 10 atoms in the primitive cell, and ended within 0.03 Å of the higher symmetry of space group Ccce."]}, "run_times": {"this_property": ["The learned potential PET-OMat, relaxations of a supercell with a vacancy (59 atoms, 1 defect position): 96 s on 16 vCPUs (AMD EPYC).", "r²SCAN relaxation in a fixed cell, 2 runs (16 k-points, 4 steps): 92 s (60 atoms) and 2.1 min (59 atoms) on 16 vCPUs (AMD EPYC).", "r²SCAN single point, 3 runs: from 14 s (10 atoms, 750 k-points) to 6.7 min (59 atoms, 5×5×5 k-mesh) on 16 vCPUs (AMD EPYC), summing to 8.0 min.", "r²SCAN single point (10 atoms, 96 k-points): 12 s on 4 vCPUs (AMD EPYC).", "Together these used 3.5 vCPU-hours.", "Its runs, timed or not, include those on the perfect crystal, but not any shared ones behind its element's energy."]}}